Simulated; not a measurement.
{"formula": "Ca3Cu4Al4", "space_group": "I-43m", "property": "plasma frequency and Fermi velocity", "method": {"name": "r²SCAN", "program": "The DFT code and BoltzTraP2 26.3.1", "known_error": "In our tests on 28 metals, its plasma frequencies missed the measured ones by 13% in the median and were mostly too high, most of all in the magnets Fe and FeSn, at 1.7 and 2.6 times the measured."}, "notes": ["BoltzTraP2 interpolated the bands from 104 irreducible k-points. The sums over the Fermi surface are at 300 K, without spin–orbit coupling. The plasma frequency is Drude's, unscreened. All electrons are taken to have one mean free path λ, which isn't calculated. Correlations that make electrons heavier are left out."], "values": {"plasma_frequency_eV": 2.97, "rms_fermi_velocity_1e5_m_per_s": 3.16, "resistivity_times_mean_free_path_1e-16_ohm_m2": 19.0}, "structure": {"cell": {"a": 7.598}, "sites": [["Ca", "6b", 0, 0.5, 0.5], ["Cu", "8c", 0.189, 0.189, 0.189], ["Al", "8c", 0.3697, 0.3697, 0.3697]], "relaxed_in": "r²SCAN", "starting_structure": "a calculated one from the Alexandria database"}, "ground_state": {"method": "r²SCAN", "program": "dft", "energy_above_hull_meV_per_atom": 64, "magnetic_order": "none"}, "notes_on_the_results": {"notes": ["On their own k-mesh, these sums have 0.68 states per eV and atom at the Fermi level."]}, "run_times": {"this_property": ["r²SCAN single point with band energies, 2 runs (11 atoms, 6×6×6 k-mesh): 11 s (bands at 20 k-points) and 20 s (bands at 47 k-points) on 4 vCPUs (AMD EPYC).", "r²SCAN single point with band energies, 3 runs (11 atoms, 6×6×6 k-mesh): from 9 s (bands at 104 k-points) to 81 s (bands at 320 k-points) on 16 vCPUs, summing to 2.0 min.", "BoltzTraP2, band interpolation and Boltzmann transport, 3 runs (11 atoms, 3 bands): from 2 s (47 irreducible k-points) to 3 s (104 irreducible k-points) on 4 vCPUs (AMD EPYC), summing to 8 s.", "Together these used 34 vCPU-minutes."]}}